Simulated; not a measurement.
{"formula": "La4Sn5Ge2", "space_group": "P2/m", "property": "optical response and colour of a metal", "method": {"name": "r²SCAN", "program": "dft", "known_error": "In our tests on 21 metals, its reflectance near 633 nm missed the measured one by 4 percentage points in the median, but by 19 to 28 in copper, TiN and AuAl₂, and in an earlier test by 38 in VN."}, "notes": ["The spectrum is that of independent particles, without local fields or spin–orbit coupling. The free electrons' damping isn't calculated, but taken as 0.1 eV. The transitions between bands are smeared by 0.1 eV, and their lifetimes, which would smooth peaks and dips, are left out.", "A reflectance is a flat surface's at normal incidence, and the colour is that of its mirror reflection in daylight. They and ε are means over polarisations. The film is free-standing and has that mean ε, and the sunlight is AM1.5G. The sphere is far smaller than the wavelength, and a value for a range is a mean over photon energy.", "r²SCAN misplaces the f levels of La, so the transitions from or to them are unreliable.", "The lowest plasmon is taken as the first energy at which ε₁ rises through zero with an ε₂ under 2, or under 5 if that zero is sharp. The strongest peak of energy loss can lie far higher. Over 8 eV ε₁ often grazes zero, so the plasmon can be many eV wide, and another zero could have counted. Its energy hasn't been tested against measurement."], "values": {"unscreened_plasma_energy_of_free_electrons_eV": 3.18, "least_unscreened_plasma_energy_over_polarisations_eV": 2.59, "polarisation_of_plasmon_and_onset": "in the direction in which the crystal conducts best", "lowest_plasmon_eV": 12.98, "interband_onset_eV": null, "reflectance_percent": {"450 nm": 51, "550 nm": 51, "633 nm": 53, "650 nm": 54}, "permittivity_at_633_nm": {"ε1": -2.5, "ε2": 18}, "interband_ε2": {"0.5 eV": 88, "0.75 eV": 55, "1 eV": 38, "1.25 eV": 30, "1.5 eV": 23, "2 eV": 18, "3 eV": 13, "5 eV": 7.7}, "plasmonic_quality_−ε1/ε2_at_633_nm": 0.14, "colour_CIELAB": {"L*": 77, "a*": 1, "b*": 1, "C*": 1}, "sunlight_absorbed_by_an_opaque_piece_percent": 41, "daylight_through_a_10_nm_film_percent": 26, "width_of_hyperbolic_range_eV": 0.0, "absorption_of_a_small_sphere_in_water_um2_per_um3": {"400 to 700 nm": 16, "700 to 1350 nm": 5.5}, "mean_interband_ε2_from_800_to_2500_nm": 44}, "structure": {"cell": {"a": 7.693, "b": 4.556, "c": 8.988, "beta": 93.37}, "sites": [["La", "2m", 0.2637, 0, 0.6028], ["La", "2m", 0.2778, 0, 0.1382], ["Sn", "1b", 0, 0.5, 0], ["Sn", "2n", 0.0487, 0.5, 0.3419], ["Sn", "2n", 0.366, 0.5, 0.8703], ["Ge", "2n", 0.4114, 0.5, 0.3763]], "relaxed_in": "r²SCAN", "starting_structure": "a calculated one from the Alexandria database"}, "ground_state": {"method": "r²SCAN", "program": "dft", "energy_above_hull_meV_per_atom": 10, "magnetic_order": "none"}, "notes_on_the_results": {"notes": ["The free electrons' plasma energy is 3.18 eV (4.0 at 13° from c, 2.7 at 16° from a and 2.6 along b). The plasmon is given for light polarised in the direction in which the crystal conducts best. With the transitions between bands, the lowest plasmon lies at 12.98 eV, where that polarisation's ε₁ rises through zero and ε₂, with the free electrons' part, is 0.26.", "For light polarised in the direction in which the crystal conducts best, the ε₂ of the transitions between bands is already over 1 at 0.3 eV, the lowest energy that is looked at, so no onset is given. A clear window, in which it stays under 1 just above the plasmon, is looked for only where the plasmon lies under 5 eV.", "At 633 nm, by axis, ε is −7.5 + 23i at 39° from c, −0.81 + 21i at 42° from a and 0.71 + 11i along b. Depending on the polarisation, the reflectance runs from 43 to 62%, a contrast of 19 points.", "The absorption of a small sphere of it in water has no strong, clear peak between 0.5 and 5 eV, but rises to 66 μm² per μm³ by 5 eV. The sphere's plasmon needs ε₁ near −3.5 and a small ε₂.", "From 1.90 eV to 3.95 eV, ε₁ is negative for one polarisation and positive for another, and that is the widest of several such stretches. But to count as hyperbolic it has to be larger in size than ε₂ in both, and no such range is 0.05 eV wide. Within that stretch it comes nearest at 2.76 eV, where ε is −6.9 + 15i at 12° from a and 4.1 + 11i along b."]}, "run_times": {"this_property": ["r²SCAN single point with independent-particle optics (11 atoms, 200 k-points, 100-point k-mesh for the optics, 206 bands, k·p interpolation between the k-points): 68 s on 16 vCPUs (AMD EPYC)."]}}